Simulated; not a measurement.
{"formula": "Ag2Fe(BO3)2", "space_group": "P-1", "property": "plasma frequency and Fermi velocity", "method": {"name": "r²SCAN+U (U = 2.5 eV on Fe)", "program": "The DFT code and BoltzTraP2 26.3.1", "known_error": "In our tests on 28 metals, its plasma frequencies missed the measured ones by 13% in the median and were mostly too high, most of all in the magnets Fe and FeSn, at 1.7 and 2.6 times the measured."}, "notes": ["BoltzTraP2 interpolated the bands from 1283 irreducible k-points. The sums over the Fermi surface are at 300 K, without spin–orbit coupling. The plasma frequency is Drude's, unscreened. All electrons are taken to have one mean free path λ, which isn't calculated. Correlations that make electrons heavier are left out.", "These figures depend on the U, and this method can leave a real Mott insulator metallic.", "These are the figures of the magnetic order that is given, and can change much with that order.", "The remaining notes are on the crystal's structure and ground state.", "r²SCAN+U can choose the wrong magnetic order, or give one to a crystal that really has none."], "caution": "Some of these results are doubtful; see the notes after them.", "structure": {"cell": {"a": 4.932, "b": 4.993, "c": 5.993, "alpha": 87.17, "beta": 68.37, "gamma": 60.77}, "sites": [["Ag", "2i", 0.4159, 0.7672, 0.4117], ["Fe", "1a", 0, 0, 0], ["B", "2i", 0.223, 0.3821, 0.211], ["O", "2i", 0.0028, 0.6888, 0.8046], ["O", "2i", 0.1675, 0.6805, 0.2107], ["O", "2i", 0.4918, 0.8471, 0.7545]], "relaxed_in": "r²SCAN+U (U = 2.5 eV on Fe)", "starting_structure": "a calculated one from the Open Quantum Materials Database"}, "values": {"plasma_frequency_eV": 0.31, "rms_fermi_velocity_1e5_m_per_s": 0.74, "resistivity_times_mean_free_path_1e-16_ohm_m2": 408, "lowest_plasma_frequency_eV": 0.17, "highest_plasma_frequency_eV": 0.38, "resistivity_times_mean_free_path_along_best_axis_1e-16_ohm_m2": 297, "resistivity_times_mean_free_path_along_worst_axis_1e-16_ohm_m2": null}, "ground_state": {"method": "r²SCAN+U", "program": "dft", "energy_above_hull_meV_per_atom": 69, "magnetic_order": "antiferromagnetic"}, "notes_on_the_results": {"notes": ["The plasma frequency is 0.38 eV at 22° from [01−1], 0.34 at 14° from [101] and 0.17 at 23° from [1−1−1], with a root mean square of 0.31. On their own k-mesh, these sums have 0.073 states per eV and atom at the Fermi level.", "The resistivity times λ is 297 × 10⁻¹⁶ Ω m² at 25° from b, 322 at 8° from [101] and 1100 at 22° from [1−1−1], with a harmonic mean of 408. A product of over 999 isn't given as a value, since it is only rough, and the k-mesh's noise can make it far too low.", "A plasma frequency under 0.2 eV may be mostly the k-mesh's noise.", "In this method it has few carriers, whose number rests on a slight overlap of the bands, so these figures are only rough.", "The remaining notes are on the crystal's structure and ground state.", "The crystal's relaxation began in space group C2/m with 11 atoms in the primitive cell, and didn't keep that symmetry.", "Against the structure on which the magnetic orders were first compared, the lowest one's relaxation strains the crystal by up to 5.9% and shifts atoms by up to 0.54 Å.", "The crystal comes out as a metal with its U, which suits insulators: a U favours moments, and an order of charges or orbitals that would open a gap can be missed."]}, "run_times": {"this_property": ["r²SCAN+U single point with band energies, 7 runs (22 atoms, 400 k-points, spin-polarised): from 52 s (bands at 320 k-points) to 82 s (bands at 428 k-points) on 16 vCPUs (AMD EPYC), summing to 8.2 min.", "BoltzTraP2, band interpolation and Boltzmann transport, 3 runs (22 atoms): from 3 s (8 bands, 169 irreducible k-points) to 8 s (10 bands, 1,283 irreducible k-points) on 4 vCPUs (AMD EPYC), summing to 14 s.", "Together these used 2.2 vCPU-hours."]}}